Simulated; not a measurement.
{"subject": "Segregation of C to the coincidence interface of Cu(111) with Mo(110)", "series": ["Guests at the coincidence interface of Cu(111) with Mo(110), in which the guest changes", "C at the interfaces of Cu (fcc), in which the other material or the faces that meet changes"], "method": "Plane-wave PAW r²SCAN, at a cutoff of 450 eV, with no spin–orbit coupling, zero-point energy or entropy. The periodic cell has 184 sites and one guest for every 1.11 nm² of the interface, 8.8 Å from its images. Its size is fixed, and its second interface, whose atoms are held, is 12.6 Å away across the Cu. The learned potential PET-MAD proposed forms at the interface from 72 starts. r²SCAN relaxed 8 of those forms, mostly the likeliest to be lowest. The perfect crystal, in a cell of 108 sites, was searched likewise. The starts had the guest both on sites and in holes, and an atom that it replaces goes to the perfect crystal. A guest beside a vacancy wasn't tried, and a large one may lie lower there. Nor was it tried on the sites of the Mo or inside that, where it may lie lower. Relaxations ran to 0.015 eV/Å, looser than the program's default, on 3 k-points with a Gaussian smearing of 0.25 eV. Each energy is a single point on 24 k-points, at a smearing of 0.15 eV, with a search for lower electronic states, extrapolated to no smearing. In those the program solves a few k-points and interpolates to the rest, which isn't its default, and the search's trials take a coarser mesh. The other cells' meshes are about as dense. The other methods are such single points on r²SCAN's lowest structures, scaled to their own volume of Cu: PBEsol (390 eV, lengths × 0.9964) and RPBE (390 eV, lengths × 1.0269). Neighbours are an element's atoms up to 1.25 times as far as its nearest. A segregation energy is a form's energy less that of the guest's lowest form in the perfect crystal, so a negative one means that the interface binds it. Whether the guest would dissolve or precipitate isn't tested.", "known_errors": "In our tests on 6 cases at interfaces, twice the area moved the lowest segregation energy by 0.04 eV on average (8% of the mean size, and at most 0.11 eV), and the change in the work of separation by 0.07 eV on average (8% of the mean size, and at most 0.18 eV). Harder searches on other potentials found a form over 0.05 eV lower, in the bulk or at the interface, in none of 20 random cases, and on the faces in 4 of 20. None of those tests had a compound wire or SiO2. ", "lab_check": "Too few measurements could be compared to pass or fail our segregation energies at interfaces. Against the only one, a loosely measured enthalpy at Al's interface with Al₂O₃, r²SCAN bound the guest too weakly, by 57% of the measured size.", "clean_interface": {"method": "r²SCAN", "surface_cells_of_wire_and_partner": [10, 8], "angle_between_their_shortest_lattice_vectors_deg": 5.3, "wire_strain_percent": 0, "partner_principal_strains_percent": [0.3, -1.7], "wire_thickness_A": 12.6, "partner_thickness_A": 9.0, "wire_atoms_in_a_full_layer": 20, "wire_atoms_added_at_the_interface": 0, "wires_outer_layers": [{"atoms": 20, "spacing_from_the_partners_first_layer_A": 2.26}], "pairs_across_the_interface": {"Cu-Mo": {"shortest_A": 2.63, "within_3.43_A": {"pairs_per_nm2": 54.2, "mean_A": 2.83}}}, "work_of_separation_J_m2": 3.59, "work_of_parting_one_layer_within_the_wire_J_m2": 3.09, "found_by": "learned potentials' searches over translations and the number of the wire's atoms, with the lowest forms relaxed in r²SCAN. The orientation and termination were chosen, and the interface was kept sharp."}, "in_the_perfect_crystal": [{"form": "interstitial", "r²SCAN": {"nearest_site_of_the_clean_cell_A": 1.79, "guest_to_neighbours_A": {"Cu": [1.9, 1.9, 1.91, 1.91, 1.91, 1.91]}, "guest_Voronoi_volume_A3": 6.9, "largest_move_of_the_host_A": 0.12, "guest_Bader_charge_e": -1.01}}, {"form": "off its site, with one Cu site left empty 1.6 Å away", "r²SCAN": {"site_without_the_guest": {"neighbours": "12 Cu at a mean 2.53 Å", "Voronoi_volume_A3": 11.4}, "guest_off_that_site_A": 1.55, "guest_to_neighbours_A": {"Cu": [1.89, 1.89, 1.89, 1.89, 2.04]}, "guest_Voronoi_volume_A3": 9.7, "largest_move_of_the_host_A": 0.09, "guest_Bader_charge_e": -0.89, "above_the_lowest_eV": 1.0}}], "at_the_interface": [{"form": "interstitial, on the plane", "such_places_per_nm2": 1.81, "r²SCAN": {"nearest_site_of_the_clean_cell_A": 1.65, "guest_to_neighbours_A": {"Cu": [1.93, 1.96, 1.96], "Mo": [2.06, 2.06, 2.14]}, "guest_Voronoi_volume_A3": 8.3, "largest_move_of_the_host_A": 0.28, "guest_Bader_charge_e": -1.31, "segregation_energy_eV": -1.99}}, {"form": "interstitial, on the plane", "such_places_per_nm2": 1.81, "r²SCAN": {"nearest_site_of_the_clean_cell_A": 1.71, "guest_to_neighbours_A": {"Cu": [1.93, 1.96, 1.96], "Mo": [2.06, 2.06, 2.13]}, "guest_Voronoi_volume_A3": 8.3, "largest_move_of_the_host_A": 0.23, "guest_Bader_charge_e": -1.32, "segregation_energy_eV": -1.98}}, {"form": "interstitial, on the plane", "such_places_per_nm2": 3.61, "r²SCAN": {"nearest_site_of_the_clean_cell_A": 1.7, "guest_to_neighbours_A": {"Cu": [1.92, 1.93, 2.02], "Mo": [2.03, 2.09, 2.15]}, "guest_Voronoi_volume_A3": 8.4, "largest_move_of_the_host_A": 0.24, "guest_Bader_charge_e": -1.31, "segregation_energy_eV": -1.95}}, {"form": "interstitial, on the plane", "such_places_per_nm2": 3.61, "r²SCAN": {"nearest_site_of_the_clean_cell_A": 1.74, "guest_to_neighbours_A": {"Cu": [1.92, 1.93, 2.04], "Mo": [2.03, 2.1, 2.15]}, "guest_Voronoi_volume_A3": 8.4, "largest_move_of_the_host_A": 0.2, "guest_Bader_charge_e": -1.31, "segregation_energy_eV": -1.94}}, {"form": "interstitial, 0.4 Å from the plane, towards the Mo", "such_places_per_nm2": 3.61, "r²SCAN": {"nearest_site_of_the_clean_cell_A": 1.74, "guest_to_neighbours_A": {"Mo": [2.02, 2.02, 2.25, 2.25], "Cu": [2.03, 2.03]}, "guest_Voronoi_volume_A3": 9.1, "largest_move_of_the_host_A": 0.29, "guest_Bader_charge_e": -1.32, "segregation_energy_eV": -1.87}}, {"form": "in place of Cu, on the plane", "such_places_per_nm2": 1.81, "r²SCAN": {"site_without_the_guest": {"neighbours": "9 Cu at a mean 2.55 Å and 3 Mo at a mean 2.76 Å", "Voronoi_volume_A3": 12.5}, "guest_off_that_site_A": 1.42, "guest_to_neighbours_A": {"Cu": [1.97, 1.98], "Mo": [2.04, 2.04, 2.33, 2.54]}, "guest_Voronoi_volume_A3": 10.9, "largest_move_of_the_host_A": 0.23, "guest_Bader_charge_e": -1.24, "segregation_energy_eV": -1.1}}], "lowest_form": {"segregation_energy_eV": {"r²SCAN": -1.99, "PBEsol": -1.96, "RPBE": -2.03}, "agreement": "The methods agree on the sign. In r²SCAN, PBEsol and RPBE the interface binds the guest. They span 0.07 eV, or 3% of the largest."}, "cohesion": {"method": "The cell is parted between its two materials by 13 Å of vacuum, with a dipole correction, and relaxed. The change in the work of separation is the guest's energy on the faces less that in its lowest form at the interface (Rice and Wang's measure), so a positive one strengthens it and a negative one embrittles it. This is ideal brittle parting, with no plasticity, and it matters only as far as the guest gathers there. r²SCAN relaxed 2 of the potential's forms on the faces. The two materials stay joined at the cell's second interface.", "lab_check": "This sort missed its lab check, of the sign of a guest's effect on adhesion. With the guest in the lowest form that counted on either face, r²SCAN (in some cases r²SCAN+rVV10) had the right sign in 12 of 13 cases where it lowers a measured adhesion, and in 6 of 11 where it raises one (3 of 11 before we found values on oxides' faces unsound, and stopped counting them). With the guest kept on the wire's face those were 9 of 13 and 9 of 11. Most of the measurements are loose, and a bare face can be far more reactive than a real one.", "doubts": ["Some of these results are doubtful; see the notes after them."], "with_the_guest_on_the_face_of_the_wire": {"form": "added, 0.7 Å beneath the outermost plane of the face of Cu", "r²SCAN": {"guest_to_neighbours_A": {"Cu": [1.87, 1.87, 1.87, 1.99, 1.99, 2.0]}, "guest_Voronoi_volume_A3": 7.3, "largest_move_of_the_host_A": 0.27, "guest_Bader_charge_e": -1.01, "change_in_work_function_eV": 0.02, "segregation_energy_eV": -0.32}, "change_in_work_of_separation_eV_per_guest": {"r²SCAN": 1.67, "PBEsol": 1.64, "RPBE": 1.81}, "at_this_coverage": {"r²SCAN": {"J_m2": 0.24, "percent_of_the_clean_work": 6.7}}, "agreement": "The methods agree on the sign. In r²SCAN, PBEsol and RPBE it raises the work of this parting, which isn't the easiest. They span 0.17 eV, or 9% of the largest."}, "with_the_guest_on_the_face_of_the_other_material": {"form": "added, 0.4 Å beyond the outermost plane of the face of Mo", "r²SCAN": {"guest_to_neighbours_A": {"Mo": [1.99, 1.99, 2.19, 2.19]}, "largest_move_of_the_host_A": 0.38, "guest_Bader_charge_e": -1.42, "change_in_work_function_eV": 0.06, "segregation_energy_eV": -2.76}, "change_in_work_of_separation_eV_per_guest": {"r²SCAN": -0.76, "PBEsol": -0.77, "RPBE": -0.93}, "at_this_coverage": {"r²SCAN": {"J_m2": -0.11, "percent_of_the_clean_work": -3.1}}, "agreement": "The methods agree on the sign. In r²SCAN, PBEsol and RPBE it lowers the work of separation of the interface. They span 0.17 eV, or 18% of the largest."}, "notes_on_the_results": {"doubts": ["The clean Cu parts more easily within itself, so this isn't where the joint would break, and its own atoms may also gain by staying on the other face."]}}, "structure": {"about": "The lowest form at the interface, relaxed in r²SCAN, in Å, from the guest outwards. The interface is normal to z.", "cell": [[0.0, 8.758, 0.0], [-12.641, 0.0, 0.0], [0.0, 0.836, 21.565]], "atoms": "C 0.00 0.00 0.00; Cu -0.01 -1.47 -1.26; Cu 1.32 0.82 -1.19; Cu -1.33 0.82 -1.19; Mo -1.62 -0.49 1.18; Mo 1.62 -0.48 1.18; Mo 0.01 1.77 1.20; Mo 0.01 -2.73 1.12; Cu 2.54 -1.53 -1.20; Cu -2.56 -1.52 -1.20; Cu 0.00 3.05 -1.11; Mo 0.00 -0.47 3.39; Cu 0.00 1.38 -3.23; Cu 1.28 -0.82 -3.26; Cu -1.29 -0.81 -3.26; Mo -3.18 1.74 1.12; Mo 3.19 1.75 1.13; Cu -1.29 -3.60 -1.15; Cu 1.28 -3.60 -1.15; Cu 3.79 0.53 -1.18; Cu 2.54 2.87 -1.17; Cu -3.80 0.54 -1.18; Cu -2.55 2.88 -1.17; Mo -1.59 1.73 3.36; Mo 1.59 1.73 3.37; Mo -3.17 -2.64 1.11; Mo 3.18 -2.63 1.11; Cu 2.56 1.34 -3.24; Cu -2.57 1.34 -3.25; Mo -1.58 3.91 1.12; Mo 1.59 3.91 1.12; Cu 0.00 -3.01 -3.23; Mo 1.58 -2.65 3.35; Mo -1.58 -2.65 3.35; Mo 3.18 -0.44 3.37; Mo -3.18 -0.44 3.37; Mo -4.73 -0.42 1.12; Mo 4.75 -0.41 1.13; Cu 1.27 3.55 -3.22; Cu -1.28 3.55 -3.22; Cu 3.82 -0.90 -3.25; Cu -3.83 -0.90 -3.26; Cu 2.54 -3.05 -3.24; Cu -2.55 -3.04 -3.24; Mo 0.00 3.92 3.37; Cu 0.00 -0.12 -5.29; Cu 5.04 -1.77 -1.13; Cu -5.05 -1.77 -1.13; Cu 3.78 -3.85 -1.18; Cu -3.79 -3.84 -1.19; Cu 5.04 2.61 -1.14; Cu -5.05 2.62 -1.14; Cu 1.27 2.06 -5.28; Cu -1.27 2.06 -5.28; Mo -1.59 -0.46 5.60; Mo 1.58 -0.46 5.60; Mo 0.00 1.73 5.60; Cu 2.54 -0.14 -5.30; Cu -2.55 -0.14 -5.30; Cu 1.26 -2.32 -5.29; Cu -1.27 -2.32 -5.29; Mo -3.16 3.94 3.35; Mo 3.16 3.94 3.34; Mo -4.74 1.77 3.34; Mo 4.74 1.78 3.34; Cu 3.82 3.48 -3.25; Cu -3.83 3.48 -3.25; Cu 5.08 1.26 -3.24; Cu -5.08 1.26 -3.24; Mo 0.00 -2.65 5.60; Mo -4.75 3.97 1.12; Mo 4.76 3.97 1.12; Mo 4.74 -2.61 3.34; Mo -4.74 -2.61 3.34; Cu 6.32 0.38 -1.10; Mo -6.31 1.80 1.13; Mo 3.16 1.76 5.60; Mo -3.16 1.76 5.60; Cu 5.07 -3.12 -3.24; Cu -5.08 -3.12 -3.25; Cu 3.80 2.04 -5.31; Cu -3.81 2.04 -5.31; Mo -6.31 -2.59 1.13; Cu 0.00 -4.50 -5.27; Cu 3.80 -2.35 -5.31; Mo 3.16 -2.63 5.60; Mo -3.16 -2.63 5.59; Cu -3.81 -2.35 -5.31; Mo 1.58 3.92 5.59; Mo -1.58 3.92 5.59; Cu 6.32 -0.94 -3.23; Mo 6.32 -0.41 3.34; Mo 4.74 -0.41 5.58; Mo -4.74 -0.41 5.58; Cu 5.06 -0.17 -5.32; Cu -5.07 -0.17 -5.32; Cu 2.53 -4.52 -5.29; Cu -2.54 -4.52 -5.29; Cu 1.25 0.61 -7.34; Cu -1.27 0.61 -7.34; Cu -0.01 -1.58 -7.34; Cu 6.32 -4.00 -1.11; Mo -0.01 -0.49 7.80; Cu -0.01 2.80 -7.33; Cu 6.32 3.43 -3.23; Cu 2.51 -1.59 -7.35; Cu -2.53 -1.59 -7.35; Mo 1.57 1.72 7.81; Mo -1.59 1.72 7.81; Mo -6.32 3.97 3.34; Cu 2.52 2.79 -7.34; Cu -2.53 2.79 -7.35; Cu 3.78 0.58 -7.37; Cu -3.80 0.58 -7.37; Mo 4.74 3.97 5.58; Mo -4.74 3.97 5.58; Cu 1.25 -3.77 -7.33; Cu -1.27 -3.77 -7.33; Mo 1.57 -2.66 7.81; Mo -1.59 -2.66 7.81; Mo 3.15 -0.43 7.82; Mo -3.17 -0.43 7.82; Cu 6.31 2.02 -5.32; Cu 6.31 -2.36 -5.32; Mo 6.32 1.79 5.58; Cu 5.06 -4.54 -5.32; Cu -5.07 -4.54 -5.32; Mo -0.01 3.89 7.80; Mo 6.32 -2.59 5.58; Cu 5.05 -1.63 -7.39; Cu -5.07 -1.63 -7.39; Cu 3.78 -3.80 -7.37; Cu -3.80 -3.80 -7.37; Mo 4.73 1.80 7.79; Mo -4.75 1.80 7.79; Mo 3.15 3.95 7.82; Mo -3.17 3.95 7.82; Cu 5.05 2.75 -7.39; Cu -5.07 2.75 -7.39; Mo 4.73 -2.58 7.79; Mo -4.75 -2.58 7.79; Cu -0.01 1.39 -9.41; Cu 1.24 -0.81 -9.40; Cu -1.26 -0.81 -9.40; Cu 6.31 0.56 -7.39; Cu 2.50 1.34 -9.40; Cu -2.51 1.34 -9.40; Cu -0.01 -2.99 -9.41; Mo 6.31 -0.37 7.78; Cu -0.01 0.91 10.04; Cu 1.24 3.57 -9.40; Cu -1.26 3.57 -9.40; Cu 2.50 -3.04 -9.40; Cu 3.77 -0.90 -9.42; Cu -2.51 -3.04 -9.40; Cu -3.79 -0.90 -9.42; Cu 1.27 -1.32 10.07; Cu -1.28 -1.32 10.07; Cu 6.31 -3.82 -7.40; Cu 2.52 0.74 10.12; Cu -2.54 0.74 10.12; Cu 1.27 3.06 10.07; Cu -1.28 3.06 10.07; Cu -0.01 -3.47 10.04; Cu 3.77 3.48 -9.42; Cu -3.78 3.48 -9.42; Cu 5.04 1.24 -9.45; Mo 6.31 4.01 7.78; Cu -5.06 1.24 -9.45; Cu 3.77 -1.61 10.10; Cu -3.79 -1.61 10.10; Cu 2.52 -3.64 10.12; Cu -2.54 -3.64 10.12; Cu 3.77 2.77 10.10; Cu -3.79 2.77 10.10; Cu 5.04 -3.13 -9.45; Cu -5.06 -3.13 -9.45; Cu 5.03 0.45 10.03; Cu -5.05 0.45 10.03; Cu 6.31 -0.96 -9.47; Cu 6.31 3.42 -9.46; Cu 5.03 -3.93 10.03; Cu -5.05 -3.93 10.03; Cu 6.31 -1.79 10.00; Cu 6.31 2.58 10.00"}, "run_times": ["relaxations with the learned potential PET-MAD, which propose the guest's sites, 4 runs (108 to 184 atoms): 87 to 444 s each on 16 vCPUs (AMD EPYC, Intel Xeon).", "r²SCAN relaxation, 3 runs (108 to 109 atoms): 95 to 179 s each on 8 vCPUs (AMD EPYC).", "r²SCAN single point, with a search for lower electronic states, in the DFT code, 2 runs (108 to 184 atoms): 354 to 1,579 s each on 16 vCPUs (AMD EPYC).", "r²SCAN single point, with a search for lower electronic states, in the DFT code, 10 runs (109 to 185 atoms): 40 to 85 s each on one H100.", "r²SCAN single point, with a search for lower electronic states, in the DFT code (108 atoms): 35 s on one H200.", "PBEsol stresses of the perfect crystal, for its lattice, in the DFT code (1 atoms): 4 s on 16 vCPUs (AMD EPYC).", "PBEsol single point, with a search for lower electronic states, in the DFT code, 2 runs (108 to 109 atoms): 428 to 594 s each on 8 vCPUs (AMD EPYC).", "RPBE stresses of the perfect crystal, for its lattice, in the DFT code (1 atoms): 5 s on 16 vCPUs (AMD EPYC).", "RPBE single point, with a search for lower electronic states, in the DFT code, 2 runs (108 to 109 atoms): 426 to 596 s each on 8 vCPUs (AMD EPYC).", "r²SCAN relaxation, 9 runs (184 to 185 atoms): 359 to 842 s each on 16 vCPUs (AMD EPYC, Intel Xeon, Intel Xeon Platinum 8488C).", "r²SCAN relaxation, 5 runs (184 to 185 atoms): 15 to 24 s each on one H100.", "PBEsol single point, with a search for lower electronic states, in the DFT code, 5 runs (184 to 185 atoms): 28 to 42 s each on one H100.", "RPBE single point, with a search for lower electronic states, in the DFT code, 5 runs (184 to 185 atoms): 29 to 44 s each on one H100."]}